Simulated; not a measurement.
{"formula": "Mn3GeO4", "space_group": "Pmn2_1", "property": "magnetic ordering temperature, exchange couplings and magnons", "method": {"name": "r²SCAN linear response, with a classical Monte Carlo", "program": "The DFT code and UppASD 6.0.2"}, "notes": ["These values belong to the calculated collinear order, which may well not be the real one, and another order would have others.", "The spins are turned slightly, with all the electrons free to relax, and the energy is mapped on E = −Σ J e·e over pairs of unit vectors, so a positive J favours parallel spins.", "The response leaves out the U with which the crystal was relaxed.", "The model leaves out anisotropy, which can hold a collinear order against a small gain.", "The Curie–Weiss temperature is much rougher than an ordering temperature, and can have the wrong sign where couplings compete.", "A coupling's neighbours are the number of such pairs that an atom of its first site has, on average.", "With the same couplings, quantum spins S would have mean-field and Curie–Weiss temperatures (S + 1)/S times as large as these classical ones.", "An element's sites are numbered as they come in the structure.", "The remaining notes are on the crystal's structure and ground state.", "A non-collinear magnetic order, of which none was calculated, may be lower.", "In our tests on oxides, the gap in r²SCAN with a U missed measured ones by 0.5 eV on average, and was about as often too wide as too narrow.", "r²SCAN+U can choose the wrong magnetic order, or give one to a crystal that really has none."], "caution": "Some of these results are doubtful; see the notes after them.", "values": {"neel_temperature_K": null, "mean_field_temperature_K": null, "curie_weiss_temperature_K": -986, "model_keeps_the_order": false, "magnon_bandwidth_meV": null, "mean_spins_with_what_they_induce_μB": {"Mn1": 4.81, "Mn2": 4.83}, "chief_couplings": [{"pair": "Mn2–Mn2", "distance_Å": 3.07, "neighbours": 1, "spins": "opposed", "J_meV": -59.7}, {"pair": "Mn2–Mn2", "distance_Å": 3.4, "neighbours": 1, "spins": "parallel", "J_meV": -52.9}, {"pair": "Mn2–Mn2", "distance_Å": 3.57, "neighbours": 2, "spins": "half opposed", "J_meV": -13.6}, {"pair": "Mn1–Mn2", "distance_Å": 3.19, "neighbours": 2, "spins": "opposed", "J_meV": -36.2}, {"pair": "Mn1–Mn2", "distance_Å": 3.3, "neighbours": 2, "spins": "opposed", "J_meV": -57.1}, {"pair": "Mn1–Mn2", "distance_Å": 3.54, "neighbours": 1, "spins": "opposed", "J_meV": -16.7}, {"pair": "Mn1–Mn2", "distance_Å": 3.54, "neighbours": 1, "spins": "parallel", "J_meV": -12.5}]}, "structure": {"cell": {"a": 6.471, "b": 5.523, "c": 6.186}, "sites": [["Mn", "2a", 0, 0.1713, 0], ["Mn", "4b", 0.2373, 0.34, 0.4937], ["Ge", "2a", 0, 0.8338, 0.5265], ["O", "2a", 0, 0.1529, 0.6556], ["O", "2a", 0, 0.8241, 0.0289], ["O", "4b", 0.2399, 0.6749, 0.6531]], "relaxed_in": "r²SCAN+U (U = 1.7 eV on Mn)", "starting_structure": "a calculated one from the Alexandria database"}, "ground_state": {"method": "r²SCAN+U", "program": "dft", "energy_above_hull_meV_per_atom": 177, "magnetic_order": "antiferromagnetic"}, "notes_on_the_results": {"notes": ["In this calculation it is an insulator. The moment on O2 (0.10 μB) counts as induced, and not as a spin. Induced moments are by Hirshfeld's partitioning.", "All of one atom's couplings add up to: Mn1 +192, Mn2 +106 meV. In such a sum each counts as positive where it favours this order. The model fades them out between 7 and 14 Å, and each sum is of the faded ones, though the chief couplings are given whole. In the model, parallel spins lie 193 meV per spin above this order, with the structure held.", "Cooled in UppASD, the model ends in a spiral or canted state, 6.1 meV per spin below this order. That gain is 8.6% of the cooled state's energy. In that state the Mn1–Mn2 pairs at 3.30 Å that are opposed in this order have a mean cosine of −0.76, and the Mn2–Mn2 pairs at 3.40 Å that are parallel in this order have a mean cosine of +0.15.", "In a classical Monte Carlo (UppASD) the cooled state orders at 186 K, against 555 K in mean field. Since that state isn't the collinear order that was calculated, neither of its temperatures is given as a value. Couplings from small turns may not hold so far from the calculated order, so they suggest only that turning some spins would lower it.", "The response is on a k-mesh of 60 points, with a smearing of 0.05 eV.", "For Cr, Mn, Fe and Ni, r²SCAN's couplings are usually too strong (judging by Alaei et al., arXiv:2504.15764). Classical spins order too low, which partly hides that in the temperature.", "The remaining notes are on the crystal's structure and ground state.", "In its magnetic order, a distortion shifts atoms by up to 0.05 Å, which is averaged out in the structure that is given."]}, "run_times": {"this_property": ["r²SCAN single point (32 atoms, 40 k-points, spin-polarised, light settings): 19 s on 16 vCPUs (AMD EPYC).", "r²SCAN single point with exchange couplings (32 atoms, 60 k-points, spin-polarised): 16 min on 16 vCPUs (Intel Xeon).", "UppASD, classical Heisenberg Monte Carlo temperature scan with the model's ground state (12 spins and 1,948 couplings per cell, supercells of some thousands of spins): 5.1 min on 2 vCPUs (AMD EPYC).", "Together these used 4.4 vCPU-hours."]}}